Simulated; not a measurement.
{"formula": "Ba3Sn2", "space_group": "P4_32_12", "property": "self-trapping of a carrier as a small polaron", "of": {"carrier": "hole"}, "method": {"name": "r²SCAN supercell at one k-point, searched from several distortions in PBEsol, with the carrier's self-interaction avoided by taking its energy from an orbital of the distorted, neutral cell and its forces from a run with a twentieth of it", "program": "VASP 6.6.1, with our DFT code for the permittivities", "known_error": "In 34 cases in oxides and halides, of which only three were free holes, it agreed with measurement on whether a carrier traps itself."}, "notes": ["A starting distortion around a single atom was calculated for Sn and Ba.", "The values leave out spin–orbit coupling."], "structure": {"cell": {"a": 6.68, "c": 18.021}, "sites": [["Ba", "4a", 0.1765, 0.1765, 0], ["Ba", "8b", 0.0834, 0.3411, 0.386], ["Sn", "8b", 0.0851, 0.1723, 0.7974]], "relaxed_in": "r²SCAN", "starting_structure": "a calculated one from the Materials Project"}, "values": {"trapping_energy_eV": 0.0}, "ground_state": {"method": "r²SCAN", "program": "our DFT code", "energy_above_hull_meV_per_atom": 0, "magnetic_order": "none"}, "notes_on_the_results": {"notes": ["The supercell has 80 atoms, and its images lie 13.4 Å apart. In that cell, at one mean-value k-point, away from Γ, VASP relaxed four starting distortions with PBEsol, in which none bound the hole, and then the likeliest of them with r²SCAN. In r²SCAN, at that k-point, the undistorted cell's highest filled orbital is 66% on Sn and 34% on Ba, counting only what lies within spheres about the atoms.", "No self-trapped hole was found. From the likeliest starting structure it spread too far to count as localised in both functionals, even when the forces that it exerts on the atoms were artificially increased. So the trapping energy is given as 0. A large polaron, wider than the cell, isn't ruled out.", "The remaining notes are on the crystal's structure and ground state.", "At its size, the gap in r²SCAN is typically 20 to 40% too narrow, by our tests, and can be under half the real one."]}, "run_times": {"this_property": ["Our DFT code, r²SCAN single point (20 atoms, 16 k-points): 16 s on 4 vCPUs (Intel Xeon 6975P-C).", "Our DFT code, r²SCAN single point (20 atoms, 50 k-points): 36 s on 4 vCPUs (Intel Xeon 6975P-C).", "Our DFT code, r²SCAN DFPT Γ-point phonons, permittivity and Born charges with their ground state (20 atoms, 50 k-points, further k-points of its own for the field's response): 5.9 min on 16 vCPUs (AMD EPYC)."]}}